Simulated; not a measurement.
{"formula": "MnPt5Si", "space_group": "P4/mmm", "property": "electric field gradients and quadrupole couplings", "method": {"name": "r²SCAN", "program": "dft", "known_error": "These runs use the DFT code's usual PAW data, as the ground state did."}, "notes": ["The gradients are for atoms at rest. Vzz is the tensor's principal value of largest size. A coupling is the size of eQVzz/h, for the isotope's tabulated quadrupole moment Q (Stone, IAEA, INDC(NDS)-0833, 2021). A site's number counts its element's sites in the structure's order.", "Spin–orbit coupling is left out, which can move the gradients at and beside Pt. In our tests it moved some heavy elements' by next to nothing, and Bi's in Bi₂Se₃ by over half.", "The gradients are those of the magnetic state, whose order, uneven filling of the orbitals or slight distortion can give a site a gradient or an asymmetry that the structure's symmetry forbids. Where it makes a site's atoms differ, the largest is given. An NQR line leaves out the hyperfine field of that order, which would split it.", "The remaining notes are on the crystal's structure and ground state.", "r²SCAN can give a metal moments that are too large, or that the real one lacks, and can choose the wrong order."], "caution": "Some of these results are doubtful; see the notes after them.", "structure": {"cell": {"a": 3.907, "c": 6.986}, "sites": [["Mn", "1a", 0, 0, 0], ["Pt", "1c", 0.5, 0.5, 0], ["Pt", "4i", 0, 0.5, 0.2891], ["Si", "1d", 0.5, 0.5, 0.5]], "relaxed_in": "r²SCAN", "starting_structure": "a calculated one from the Alexandria database"}, "values": {"sites": {"Mn": {"Vzz_1e21_V_per_m2": 0.1, "asymmetry": 0.0, "isotope": "55Mn", "quadrupole_coupling_size_MHz": 0.804, "highest_NQR_line_MHz": 0.241}, "Pt1": {"Vzz_1e21_V_per_m2": -6.91, "asymmetry": 0.0, "Vzz_axis": "along c"}, "Pt2": {"Vzz_1e21_V_per_m2": -4.25, "asymmetry": 0.57, "Vzz_axis": "at right angles to c"}, "Si": {"Vzz_1e21_V_per_m2": 0.53, "asymmetry": 0.0}}}, "ground_state": {"method": "r²SCAN", "program": "dft", "energy_above_hull_meV_per_atom": 6, "magnetic_order": "ferromagnetic"}, "notes_on_the_results": {"notes": ["By Löwdin's projections in the DFT code, Pt1's d orbitals hold 9.12 electrons, and dxy + dx²−y² − (dxz + dyz)/2 − dz² is +0.05, with z along the axis of Vzz; Pt2's d orbitals hold 9.03 electrons, and dxy + dx²−y² − (dxz + dyz)/2 − dz² is +0.14, with z along the axis of Vzz. These counts move charge from anions to cations, so they compare only between sites with like neighbours, and to about 0.03 electron. A positive imbalance makes Vzz more positive, but uneven p orbitals, which aren't counted, often outweigh it.", "The gradient at Pt1 and Pt2 is what is left of large parts that cancel.", "At Mn and Si, a coarser mesh of k-points may change the gradient by up to a quarter, or by 0.04 × 10²¹ V/m² where it is small.", "We haven't compared a gradient at Pt1 and Pt2 with measurement, so the known error doesn't cover it."]}, "run_times": {"this_property": ["r²SCAN single point with electric field gradients, 3 runs (7 atoms, 3,600 k-points, spin-polarised): 37 to 66 s each on 16 vCPUs (Intel Xeon), summing to 2.6 min.", "r²SCAN search for the lowest filling of the orbitals with electric field gradients (7 atoms, 3,600 k-points, spin-polarised): 1.7 min on 16 vCPUs (Intel Xeon).", "r²SCAN single point with electric field gradients on a coarser k-mesh as a check, 3 runs (7 atoms, 1,728 k-points, spin-polarised): 72 s to 2.5 min each on 4 vCPUs (Intel Xeon), summing to 4.9 min.", "r²SCAN search for the lowest filling of the orbitals with electric field gradients on a coarser k-mesh as a check (7 atoms, 1,728 k-points, spin-polarised): 1.9 min on 4 vCPUs (Intel Xeon).", "r²SCAN single point (7 atoms, 800 k-points, spin-polarised): 51 s on 4 vCPUs (AMD EPYC).", "Together these used 1.7 vCPU-hours."]}}